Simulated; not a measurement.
{"property": "how strain changes a point defect's energies", "host": "fcc Cu", "formula": "Cu", "defect": "P on a site of Cu", "symbol": "P_Cu", "method": "Plane-wave PAW DFT, in a supercell of 108 sites with 6×6×6 k-points, Methfessel–Paxton smearing of 0.2 eV and the defect's own symmetry, at 0 K and without vibrations, dispersion or spin–orbit coupling. It started on that site and was rattled and relaxed, and no other site was searched. PBEsol relaxed the atoms to 0.005 eV/Å without strain, and to 0.01 at each strain of the series. r²SCAN and RPBE each moved the atoms again, without strain. Each method has its own lattice and elastic constants, and its cutoff's middle is 390 eV in PBEsol, 450 eV in r²SCAN and 390 eV in RPBE. Each relaxed cell was searched for lower electronic states of that symmetry. A strained one starts from the unstrained structure and magnetic order, so another form may come lower under strain. Dipoles come from the stress less the perfect supercell's, averaged over the defect's own symmetry.", "known_error": "On about 4×4×4 k-points the main method (PBEsol, or RPBE in Fe, Co and Ni) missed 63 measured volumes of solutes and vacancies in elemental metals by just over 25% of their mean size on average, with every clear sign right, which narrowly fails a mark that was set beforehand. It was worst in iron and for both vacancies that were checked, whose contractions came out about twice the measured ones. No compound was checked. The series' departures from straight lines depend on the k-mesh, and are unsure.", "definitions": "Strain and stress are positive in tension. The conventional cell's a lies along x and its b in the plane of x and y, and tensors are listed as xx, yy, zz, yz, xz and xy. The elastic dipole is minus the formation energy's slope in the strain, with the atoms' chemical potentials fixed. The relaxation volume is that energy's slope in the pressure, where 1 Å³ is 6.24 meV/GPa. It's the crystal's change of volume at a fixed number of sites. An atom's listed neighbours are only its nearest, and may leave out bonds that are over about a tenth longer. Under biaxial strain the crystal is a film on the named plane with a free face, and under uniaxial stress a bar along the named direction with free sides, both by linear elasticity.", "notes": [], "host_crystal": {"space_group": "Fm-3m", "a_b_c_Å": {"PBEsol": [3.563, 3.563, 3.563], "r²SCAN": [3.576, 3.576, 3.576], "RPBE": [3.673, 3.673, 3.673]}, "volume_per_atom_Å3": {"PBEsol": 11.31, "r²SCAN": 11.43, "RPBE": 12.39}, "bulk_modulus_GPa": {"PBEsol": 168, "r²SCAN": 163, "RPBE": 124}, "elastic_constants_in_PBEsol_GPa": {"C11": 210, "C12": 148, "C44": 93}}, "structure_in_PBEsol": {"point_group_within_0.04_Å": "m-3m", "in_words": "One P has 12 Cu at 2.52 Å, and lies on a site of Cu, which in the perfect crystal has 12 neighbours at a mean 2.52 Å.", "nearest_atoms_Å": ["P 0.00 0.00 0.00", "Cu 1.78 1.78 0.00", "Cu 1.78 0.00 1.78", "Cu 1.78 0.00 -1.78", "Cu -1.78 1.78 0.00", "Cu -1.78 -1.78 0.00", "Cu 0.00 -1.78 -1.78", "Cu -1.78 0.00 1.78", "Cu 0.00 1.78 1.78", "Cu 0.00 -1.78 1.78", "Cu 1.78 -1.78 0.00", "Cu -1.78 0.00 -1.78", "Cu 0.00 1.78 -1.78"]}, "Bader_charges_and_volumes_in_PBEsol": "P -0.40 e and 14.1 Å³", "elastic_dipole_eV": {"PBEsol": [1.0, 1.0, 1.0, 0.0, 0.0, 0.0], "r²SCAN": [1.4, 1.4, 1.4, 0.0, 0.0, 0.0], "RPBE": [0.7, 0.7, 0.7, 0.0, 0.0, 0.0]}, "relaxation_volume_Å3": {"PBEsol": 1.0, "r²SCAN": 1.3, "RPBE": 0.8}, "slopes_of_the_formation_energy": {"meV_per_%_of_biaxial_strain": {"(1 1 1)": {"PBEsol": -13, "r²SCAN": -17, "RPBE": -9}}, "meV_per_%_of_strain_under_uniaxial_stress": {"[1 0 0]": {"PBEsol": -2, "r²SCAN": -2, "RPBE": -1}}}, "agreement_of_the_methods": "Each of the defect's volumes and slopes has 3 methods. Of the 2 that aren't close to zero, they agree on every sign, and their range is a median 44% of the largest size.", "series_in_PBEsol": {"hydrostatic_pressure": {"volume_change_%": [-1.5, 0.0, 1.5], "pressure_GPa": [2.62, 0.0, -2.42], "defect": {"change_in_formation_energy_meV": [15, 0, -15], "mean_distance_from_P_to_its_12_nearest_Cu_Å": [2.504, 2.517, 2.529]}}, "biaxial_strain_on_(1 1 1)": {"strain_%": [-2.0, -1.0, 0.0, 1.0, 2.0], "stress_GPa": [-7.39, -3.45, 0.0, 3.0, 5.59], "volume_change_per_unit_strain": 1.28, "defect": {"change_in_formation_energy_meV": [0, 6, 0, -18, -46], "mean_distance_from_P_to_its_12_nearest_Cu_Å": [2.495, 2.506, 2.517, 2.528, 2.54]}}, "uniaxial_stress_along_[1 0 0]": {"strain_%": [-1.0, 0.0, 1.0], "stress_GPa": [-0.84, 0.0, 0.92], "volume_change_per_unit_strain": 0.17, "defect": {"change_in_formation_energy_meV": [-3, 0, -6], "mean_distance_from_P_to_its_12_nearest_Cu_Å": [2.515, 2.517, 2.518]}}}, "run_times": ["PBEsol relaxation, in the DFT code (108 atoms): 77 s on 16 vCPUs (AMD EPYC).", "PBEsol relaxation and search for lower states of the perfect supercell, in the DFT code (108 atoms): 97 s on 16 vCPUs (AMD EPYC).", "PBEsol relaxation and search for lower states, in the DFT code (108 atoms): 340 s on 16 vCPUs (AMD EPYC).", "PBEsol relaxations and searches for lower states under strain of the perfect supercell, in the DFT code, 3 runs (108 atoms): 188 to 778 s each on 16 vCPUs (AMD EPYC).", "PBEsol relaxations and searches for lower states under strain, in the DFT code, 3 runs (108 atoms): 355 to 1,434 s each on 16 vCPUs (AMD EPYC).", "r²SCAN relaxation and search for lower states of the perfect supercell, in the DFT code (108 atoms): 186 s on 16 vCPUs (AMD EPYC).", "r²SCAN relaxation and search for lower states, in the DFT code (108 atoms): 342 s on 16 vCPUs (AMD EPYC).", "RPBE relaxation and search for lower states of the perfect supercell, in the DFT code (108 atoms): 114 s on 16 vCPUs (AMD EPYC).", "RPBE relaxation and search for lower states, in the DFT code (108 atoms): 283 s on 16 vCPUs (AMD EPYC)."]}